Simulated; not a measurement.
{"step": "SiH4* → SiH3* + H*", "covered_by": "Me-amd*, 4 in the cell, or 2.4 a nm²", "abbreviations": {"Me-amd": "N,N'-dimethylacetamidinate, C4H9N2"}, "face": "Ru(10-15)", "about": "Part of a network of reactions for the thermal atomic layer deposition of Ru on itself. The slab was cut from the crystal at rev-vdW-DF2's lattice (a = 2.711, c = 4.276 Å), and is 7.2 Å thick, with its lowest 50% of atoms held. It has narrow (0001) terraces, between steps of both close-packed sorts. In rev-vdW-DF2's tests of this slab with Cl, CO and an adatom, a finer k-mesh than the energies' moved an energy of adsorption by up to 0.01 eV (0.6%), a wider cell (where the site was the same) by 0.01 eV (0.6%), and more held layers by 0.13 eV (7.0%), where the percentages are of those energies' mean size.", "method": "Plane-wave PAW DFT in our DFT code. rev-vdW-DF2 made the structures and vibrations, from starts that learned potentials proposed, and r²SCAN+rVV10, optB88-vdW and RPBE are single points on those structures. optB88-vdW is close kin to rev-vdW-DF2, so their agreement shows little. RPBE has no dispersion, so it binds large fragments too weakly, to the slab and to each other. A star marks what is adsorbed. Energies are electronic, with no zero-point energy unless they say so. PET-MAD ran with D3 dispersion. The slab is Ru100, with its lowest 50 atoms held, in a cell of 1.69 nm² by 25 Å, with a dipole correction. Its k-mesh is 2×2 shifted for structures and 2×2 shifted for energies, which are extrapolated from a Gaussian smearing of 0.2 eV. Each energy had a search for lower electronic states. rev-vdW-DF2's also tested for a magnet, and the other methods have spin only where it found one. In a bond or a structure the slab's atoms are marked (s) and the layer's (l), and z is from the slab's highest atom under the layer alone. Atoms count as bonded within 1.22 times the sum of their covalent radii plus 0.1 Å, and hollows of different stacking aren't told apart. Wavenumbers are with the slab held still, so by the reduced mass the stretch of a bond to one of its atoms is too low, by up to about half where that atom is much the lighter. The layer is held still too, so the stretch of a heavy atom's bond to one of its light atoms can be several times too low. The layer's copies are spectators, and whatever the equation names is added to them. Every structure has that same count, which stay whole on the slab but are arranged anew, and its energy is taken against the layer alone, as its own search arranged it, which needn't be the lowest way. What is added can squeeze the spectators into the rest of a small cell, which can cost more than on a wide face at this coverage. Only a metal atom that is added, bare or in a complex, may bond to spectators, and not if one of its ligands is their like. Any other bond to one counts as another species, and so as another step. Whether such a layer would form, or last at a process's temperature, isn't tested here. Each reactant and product is at its lowest found, in a cell of its own with the whole layer. But SiH4* was sought by landing the free molecule, so a lower form may lie behind a barrier. A path may pass through such a form, and the values still count from the given one.", "the_layer_alone_in_rev-vdW-DF2": {"copies_by_their_bonds": {"N to 1 Ru (×2)": 4}}, "search": "The learned potential PET-MAD began 18 scans and 40 guesses with the bonds half made, tried tops in 64 further arrangements of the spectators, and refined the lowest. DFT tried 2 of its lowest paths, and a lower one may exist. Moves between sites, of the spectators too, are taken to be faster than the step.", "known_errors": ["Against 15 barriers of small molecules on Ru, Rh, Ir and NiAl, derived from measurements (three are those of functionals that match molecular beams, one of them RPBE), the mean absolute error was 0.41 eV (46% of the mean size) in rev-vdW-DF2, 0.50 (55%) in r²SCAN+rVV10, 0.35 (39%) in optB88-vdW and 0.16 (18%) in RPBE. On average rev-vdW-DF2 put the 7 from the gas 0.56 eV (77%) too low, the 5 splittings on the surface 0.29 eV (31%) too low and the 3 recombinations 0.28 eV (22%) too high. In rev-vdW-DF2, 29 differences between them of over 0.2 eV (0.87 on average) were 58% off, and 86% had the right sign. So rev-vdW-DF2 missed our pass mark (0.2 eV and 25%, with differences under 50% off and 85% right in sign). RPBE met it. Trends between faces are barely tested. No measured case had a halogen, a precursor or a large ligand, or was on Mo or a silicide.", "That check is of clean faces. Among spectators only two values were checked, water's binding among O on Ru and CO's barrier to burning among O on Rh (with 0.44 of a layer, against the measured 0.5), and the mean absolute error was 0.18 eV (20% of the mean size) in rev-vdW-DF2, 0.33 (37%) in r²SCAN+rVV10, 0.18 (21%) in optB88-vdW and 0.27 (30%) in RPBE. These are too few for a pass.", "A lower arrangement may exist. A fragment that is no step's reactant has seldom had such a start.", "Of 161 random states and tops on covered faces, a search twice as long from another seed found one lower by over 0.1 eV for 29 (18%), by 1.12 eV at most, and only a higher one for 25. It found one for 1 of the 2 that had none.", "In 14 random cases with no spin in the narrower cells, VASP's r²SCAN+rVV10 gave the saddles' heights over their two ends within 0.008 eV of this program's on average (1.0% of their mean size), and 0.04 eV at worst."], "outcome": "On the lowest proposed path DFT found no saddle, and its start relaxed straight to the products. The top is no stationary point: DFT relaxed it with its reacting coordinates held where PET-MAD's path was highest, and with springs on any other bond within the adsorbate that was about to part.", "reaction_energy_eV": {"covered": {"rev-vdW-DF2": -2.53, "r²SCAN+rVV10": -2.89, "optB88-vdW": -2.14, "RPBE": -2.03, "range": "0.86 eV, 36% of their mean size (0.75 eV without RPBE)", "signs": "agree"}}, "in_rev-vdW-DF2": {"apart": {"SiH4*": "it lies clear of the slab", "H*": "H to 3 Ru", "SiH3*": "Si to 5 Ru; H to 1 Ru (×2)"}, "along_the_path": {"top": {"eV_against_the_top_on_the_structures_mesh": 0.0, "parting_Si1–H3_Å": 1.75, "bonded": "Si to 3 Ru; H to 1 Ru (×3)"}, "after": {"eV_against_the_top_on_the_structures_mesh": -0.17, "parting_Si1–H3_Å": 2.71, "bonded": "Si to 3 Ru; H to 1 Ru (×2); H to 2 Ru"}}, "at_the_top": {"bonds_to_the_slab_Å": {"Si1–Ru(s)": [2.31, 2.34, 2.41], "H2–Ru(s)": [1.66], "H3–Ru(s)": [1.69], "H5–Ru(s)": [1.73]}, "own_bonds_Å": {"Si1–H3": 1.75, "Si1–H4": 1.5, "Si1–H5": 1.77}, "bader_charge_e": 0.05, "bader_charges_e": {"Si1": 1.68, "H2": -0.17, "H3": -0.4, "H4": -0.65, "H5": -0.41}, "work_function_eV": {"the_layer_alone": 2.95, "with_it": 2.96}, "wavenumbers_cm-1": "355i 176 236 280 359 382 416 605 644 892 1065 1598 1705 1731 2082", "to_the_nearest_spectators_Å": ["H5–H(l) 2.42", "H3–C(l) 2.54", "Si1–H(l) 2.90"], "structure_Å": "Si1 0.00 0.00 1.22; H2 1.28 1.56 0.28; H3 -1.26 1.19 1.48; H4 0.56 0.24 2.59; H5 -0.47 -1.67 1.56; Ru(s) 0.70 0.54 -0.91; Ru(s) -1.95 0.71 0.01; Ru(s) -0.59 -1.80 -0.16; H(l) -1.01 -3.53 3.03; C(l) -3.78 1.04 1.21; H(l) 2.87 0.17 1.62"}}, "notes": ["On the clean face's lowest proposed path DFT found no saddle, as it only falls towards the products, so there is no top to compare.", "Some of the clean face's values are from a cell of another width.", "Where a top lies below the reactants or the products, the barrier is only the rise to the higher of those.", "In RPBE the reactant lies above the free molecule at this structure, so barriers and rates from that state mean little there."], "doubts": ["The barrier to getting through the layer from the gas has no estimate here, and may be what limits this step.", "Some of these results are doubtful; see the notes after them."], "notes_on_the_results": {"doubts": ["In rev-vdW-DF2 4 of 5 starts of SiH4* didn't stay as they were. The lowest of those became SiH3* + H*, 1.54 eV below the given state, which may be short-lived.", "On PET-MAD 34 of 56 starts of SiH4* broke up, so it may split where it reaches the slab, as most of those starts put it in a ready hole in the layer. Its state is only the lowest that stayed whole.", "In rev-vdW-DF2 3 of 4 starts of SiH3* didn't stay as they were. The lowest of those became SiH* + 2 H*, 0.62 eV below the given state, which may be short-lived.", "In rev-vdW-DF2 3 of 5 starts of SiH3* on the clean face didn't stay as they were. The lowest of those became SiH* + 2 H*, 0.84 eV below the given state, which may be short-lived."]}, "run_times": ["a search for a fragment's layers with the learned potential PET-MAD (220 atoms): 7,335 s on 16 vCPUs (AMD EPYC).", "anneals by molecular dynamics, and relaxations with a learned potential, and not DFT (160 atoms): 135 s on one shared H100.", "relaxations with a learned potential, and not DFT (160 atoms): 3 s on one shared H100.", "rev-vdW-DF2 relaxation of a slab in our DFT code, 4 runs (160 atoms): 774 to 1,105 s each on 16 vCPUs (AMD EPYC).", "rev-vdW-DF2 single point on a slab in our DFT code, with a search for lower electronic states, 3 runs (160 to 165 atoms): 194 to 1,041 s each on 16 vCPUs (AMD EPYC, Intel Xeon).", "a search for a fragment's poses with the learned potential PET-MAD (105 atoms): 456 s on 16 vCPUs (AMD EPYC).", "a search for a step's saddles with the learned potential PET-MAD, 2 runs (105 to 165 atoms): 1,191 to 2,371 s each on 16 vCPUs (Intel Xeon).", "a search for a fragment's poses among spectators with the learned potential PET-MAD (165 atoms): 2,607 s on 16 vCPUs (Intel Xeon).", "rev-vdW-DF2 search for a saddle and its ends in our DFT code, with the learned potential PET-MAD choosing the steps (165 atoms): 3,659 s on 16 vCPUs (Intel Xeon).", "r²SCAN+rVV10 single point on a slab in our DFT code, with a search for lower electronic states, 2 runs (160 to 165 atoms): 316 to 384 s each on 16 vCPUs (AMD EPYC).", "optB88-vdW single point on a slab in our DFT code, with a search for lower electronic states, 2 runs (160 to 165 atoms): 80 to 89 s each on 16 vCPUs (AMD EPYC).", "RPBE single point on a slab in our DFT code, with a search for lower electronic states, 2 runs (160 to 165 atoms): 51 to 59 s each on 16 vCPUs (AMD EPYC).", "rev-vdW-DF2 force constants of an adsorbate by finite differences in our DFT code (165 atoms): 974 s on 16 vCPUs (AMD EPYC)."]}